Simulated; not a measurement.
{"formula": "CuI2Br4", "space_group": "P1", "property": "refractive index and optical absorption", "method": {"name": "r²SCAN+rVV10 by independent particles, moved to HSE06's gap, without excitons, local fields, phonons or spin–orbit coupling", "program": "dft", "known_error": "In our test on PbTe, whose gap spin–orbit coupling nearly closes, this method falsely made it a solar cell of 28% efficiency."}, "notes": ["Spin–orbit coupling, which is left out, may change the gap and this spectrum.", "HSE06 can hold up moments and open a false gap in a compound of more than divalent copper that is really a metal.", "The onsets share the error of HSE06's gap. We have no test on such magnets, and in our tests on 44 magnetic insulators of 3d metals HSE06 missed the measured gap by 0.7 eV on average.", "The remaining notes are on the crystal's structure and ground state.", "With spin–orbit coupling a gap in r²SCAN+rVV10 is usually too narrow, so it needn't be nearer the real one than the gap without.", "r²SCAN+rVV10 can choose the wrong magnetic order, or give one to a crystal that really has none."], "caution": "Some of these results are doubtful; see the notes after them.", "values": {"refractive_index_at_long_wavelengths": 3.56, "electronic_permittivity": 14.6, "refractive_index_at_589_nm": 2.93, "refractive_index_at_589_nm_by_polarisation": {"at 33° from c": 0.99, "at 54° from a": 1.83, "at 36° from b": 5.97}, "birefringence_at_long_wavelengths": 3.361, "birefringence_at_589_nm": 4.973, "abbe_number": null, "onset_of_direct_absorption_at_1_per_μm_eV": 1.11, "onset_above_band_gap_eV": 0.18, "onset_of_direct_absorption_at_10_per_μm_eV": 1.11, "direct_absorption_at_589_nm_per_μm": 33, "efficiency_of_an_ideal_solar_cell_0.5_μm_thick_by_direct_absorption_percent": 25.8}, "structure": {"cell": {"a": 5.716, "b": 7.012, "c": 6.735, "alpha": 72.1, "beta": 98.24, "gamma": 63.86}, "sites": [["Cu", "1a", 0, 0, 0], ["I", "1a", 0.1189, 0.6202, 0.9268], ["I", "1a", 0.4648, 0.3192, 0.5931], ["Br", "1a", 0.2776, 0.9666, 0.7706], ["Br", "1a", 0.6087, 0.6141, 0.4336], ["Br", "1a", 0.7791, -0.035, 0.2605], ["Br", "1a", 0.9593, 0.3255, 0.0957]], "relaxed_in": "r²SCAN+rVV10", "starting_structure": "a calculated one from the Alexandria database"}, "ground_state": {"method": "r²SCAN+rVV10", "program": "dft", "energy_above_hull_meV_per_atom": 78, "magnetic_order": "antiferromagnetic"}, "notes_on_the_results": {"notes": ["Spin–orbit coupling takes much of r²SCAN+rVV10's gap, so this spectrum, which lacks it, may be far from the real one.", "Every transition is moved up by 0.77 eV, which makes the least direct gap 1.11 eV, as in HSE06. The band gap in HSE06 is 0.93 eV, and without phonons nothing is absorbed between the two.", "The transition across r²SCAN+rVV10's least direct gap is weak: its Kane energy 2|p|²/m is 0.78 eV, as a mean over polarisations. No transition at that point up to 3.0 eV higher has a mean Kane energy of 1 eV. But absorption is strong just above that gap, so the transition across the least direct gap doesn't describe the edge.", "The polarisations' onsets lie close together: their spread, from where one reaches 1 per μm to where all do, is 0.02 eV.", "Up to 8 eV, the mean ε₂, smoothed by 0.1 eV, has peaks of 32 at 1.2 eV, 17 at 2.7 eV and 1.2 at 6.2 eV.", "Light of 589 nm lies above the direct gap, so the index there is the real part of a complex one, which we haven't tested and which can change fast with the wavelength. The mean index rises by 0.0207 from 656 to 486 nm, for an Abbe number of 93.6, which doesn't count, since the crystal absorbs at or near those wavelengths.", "The mean indices, the absorption, its onsets and the efficiency are from n and k averaged over the three principal polarisations, whose permittivities are the eigenvalues of the complex tensor. The electronic permittivity is the mean of those eigenvalues in the static limit, and so needn't be the mean index squared. At 589 nm the three polarisations have indices of 0.99, 1.83 and 5.96, and coefficients 4πk/λ of 56, 1.6 and 41 per μm. Where the polarisations differ much, a real film or powder can be far from their mean, depending on its grains' size and orientation. For the first polarisation, ε₁ is negative, and a flat face would reflect 63% of the light, so the coefficient says how fast light dies away inside the crystal, and not how much of a beam is absorbed. Strong transitions at lower photon energies push at least one polarisation's ε₁ near or below zero there. Local fields and those transitions' lifetimes would move and weaken that resonance, so the values at this wavelength are only rough.", "Sunlight (AM1.5G) offers 51.8 mA/cm² above the band gap of 0.93 eV, of which a film 500 nm thick on a mirror, with no reflection at its front, absorbs 44.0 by direct transitions. With only the radiative loss of a perfect absorber with that gap, a film's efficiency would be 25.8%. That is as uncertain as the absorption near the edge.", "The shift exceeds the gap that it corrects, so the strength of the absorption near the edge is uncertain. Where that absorption is strong, the index is uncertain too, even at long wavelengths. In a magnet one shift for all transitions is crude, and those within an ion's own shell, which colour many such crystals, are missing. Local fields would lower the index and the absorption most for light polarised perpendicular to its chains. If p, d or f levels of I form a band edge, spin–orbit coupling mixes them, which can brighten a weak or forbidden transition, though not one that parity forbids.", "The remaining notes are on the crystal's structure and ground state.", "The crystal's relaxation moved far from the starting structure.", "In r²SCAN+rVV10, a gap as narrow as this crystal's is often half the real one, or less."]}, "run_times": {"this_property": ["HSE06 single point with band energies (14 atoms, 18 k-points, bands at 12 k-points, spin-polarised): 3.2 min on 16 vCPUs (Intel Xeon).", "PBEsol+U single point (14 atoms, 8 k-points, spin-polarised): 11 s on 4 vCPUs (Intel Xeon).", "HSE06 single point (14 atoms, 18 k-points, spin-polarised): 96 s on 16 vCPUs (Intel Xeon).", "r²SCAN+rVV10 single point with independent-particle optics (14 atoms, 240 k-points, 157 bands, k·p interpolation between the k-points, spin-polarised): 9.5 min on 16 vCPUs (Intel Xeon).", "r²SCAN+rVV10 single point with independent-particle optics (14 atoms, 240 k-points, 1 k-point for the optics, 19 empty bands, spin-polarised): 4.2 min on 16 vCPUs (Intel Xeon).", "Together these used 4.9 vCPU-hours."]}}